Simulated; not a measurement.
{"formula": "Zn(H2PO4)2·2H2O", "space_group": "P2_1/c", "property": "band gap", "method": {"name": "HSE06, without phonons or spin–orbit coupling, but for the values that name the coupling", "program": "dft"}, "notes": ["Coordinates of k are in the reciprocal axes of the conventional cell."], "caution": "The crystal's structure or ground state is in some doubt; see the notes after the results.", "structure": {"cell": {"a": 5.217, "b": 9.894, "c": 8.601, "beta": 124.42}, "sites": [["Zn", "2a", 0, 0, 0], ["H", "4e", 0.1207, 0.222, 0.5105], ["H", "4e", 0.4063, 0.576, 0.3351], ["H", "4e", 0.4186, 0.0481, 0.7295], ["H", "4e", 0.4605, 0.6103, 0.0996], ["P", "4e", 0.0978, 0.7157, 0.838], ["O", "4e", 0.0159, 0.1678, 0.8581], ["O", "4e", 0.1348, 0.6323, 0.3631], ["O", "4e", 0.1405, 0.1668, 0.6161], ["O", "4e", 0.4145, 0.6426, 0.9764], ["O", "4e", 0.4685, 0.0363, 0.2083]], "relaxed_in": "r²SCAN+rVV10", "starting_structure": "a calculated one from the Materials Project"}, "values": {"band_gap_eV": 7.05, "gap_type": "indirect", "valence_top_at": "zone-boundary point k = (0, 0.5, 0.5)", "conduction_bottom_at": "Γ", "least_direct_gap_eV": 7.09, "least_direct_gap_at": "Γ", "band_gap_with_spin_orbit_eV": 7.04}, "ground_state": {"method": "r²SCAN+rVV10", "program": "dft", "energy_above_hull_meV_per_atom": 0, "band_gap_eV": 5.63, "magnetic_order": "none"}, "notes_on_the_results": {"notes": ["The gap with spin–orbit coupling is HSE06's, less the 0.01 eV that the coupling takes from the gap in r²SCAN on this structure.", "The remaining notes are on the crystal's structure and ground state.", "Learned potentials relaxed some other structures of this formula and put them higher, and DFT didn't calculate them, so one may still be lower."], "on_the_method": {"known_error": "In our tests on 19 crystals other than halides to which it gave over 6 eV, HSE06 missed the measured gap, mostly an edge of absorption, by 0.65 eV on average, and was usually too narrow."}}, "run_times": {"this_property": ["HSE06 single point with band energies (42 atoms, 20 k-points, bands at 6 k-points): 33 s on 16 vCPUs (AMD EPYC).", "r²SCAN single point, 2 runs (42 atoms): 8 s (36 k-points) and 12 s (108 k-points) on 16 vCPUs (AMD EPYC).", "r²SCAN single point with band energies, 2 runs (42 atoms, 36 k-points): 9 s (bands at 10 k-points) and 19 s (bands at 77 k-points) on 16 vCPUs (AMD EPYC).", "r²SCAN+SOC single point with band energies (42 atoms, 36 k-points, with a search for the band edges over many further k-points): 26 s on 16 vCPUs (AMD EPYC).", "Together these used 29 vCPU-minutes.", "Of these, the runs added for a study of the band edges with spin–orbit coupling (methods run: r²SCAN, r²SCAN+SOC) used 20 vCPU-minutes.", "A calculation may also rest on runs that weren't added for it."]}}